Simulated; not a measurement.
{"title": "Ligand's removal by adsorbed hydrogen, on bare Ru(0001): first CH₄ dissociates at a bond to H; and in this step the two parts join again and leave", "sort": "ligand's removal by adsorbed hydrogen", "process": "Steps of this sort occur in the reducing step of a metal's deposition. These molecules and this surface are one of many combinations that were calculated for comparison, and need not be a working process.", "equation": "Me* + H* → CH₄", "notation": "A star marks what is bound to the surface.", "surface": "bare Ru(0001), carrying the product of CH₄ → Me* + H*", "molecules": ["CH₄, methane"], "series": [{"series": "on several surfaces: first CH₄ dissociates at a bond to H; and in this step the two parts join again and leave", "what_changes": "the surface", "here": "bare Ru(0001)"}, {"series": "on bare Ru(0001): first HL dissociates at a bond to H; and in this step the two parts join again and leave", "what_changes": "the ligand L", "here": "Me"}], "method": {"slab": "The slab was cut from the bulk crystal, with 4 atomic layers. The lowest 2 are held at the bulk's places. The cell has r²SCAN+rVV10's own lattice constants. For this record DFT relaxed all but the 32 held atoms of the slab's 69 (Ru₆₄CH₄), in a periodic cell of 10.79 by 10.79 Å at 120° (1.01 nm²) that is 22.5 Å high.", "dft": "Plane-wave PAW DFT in our DFT code, with a cutoff of 510 eV (around which the plane waves fade out), a 3×3 mesh of k-points shifted from Γ by 0.5 and 0.5 of a step, Gaussian smearing of 0.2 eV and a dipole correction. Each gas is one molecule in a box, at the same cutoff. Structures were converged on r²SCAN+rVV10's own forces, to 0.03 eV/Å unless a doubt says otherwise, by our optimiser, in which a learned potential only chooses the next point. Each energy is then a single point with a search for lower electronic states, magnetic ones included. The values in rev-vdW-DF2 and RPBE are such single points on r²SCAN+rVV10's structures, and not those methods' own minima or saddles. RPBE has no dispersion term, so can put a state that dispersion binds, as it does a large adsorbed molecule, far too high.", "search": "Paths were searched with the potential PET-MAD (PET-MAD-S 1.6, learned from r²SCAN without spin), with D3(BJ) added. From 1 choice of reacting atoms it relaxed 191 poses with the bonds half made, tried to climb from 3 of them to saddles, and drove the bonds from 20 other starts, and found 23 paths, repeats included. A second learned potential made 122 further searches for saddles. The path that is given began as the second potential's proposal. 5 of the lowest paths were then tried in DFT. The record gives one that runs downhill from the gas if there is one, and otherwise the lowest, preferring those without side reactions. Each saddle has a negative curvature in DFT, and was followed down on both sides. A lower path, or another reaction altogether, may exist.", "zero_point_terms": "They are harmonic, from the vibrations of 10 atoms at and around the reacting bonds, with all the others held. Each is for r²SCAN+rVV10's own states, and needn't suit a method whose value is between others.", "warnings": "The optimiser's points go through the program's interface for dynamics, which can warn of a trajectory's energy whenever the search jumps to an unrelated structure. A real change of electronic state at a given structure shows against its single point, and is then listed as a doubt."}, "known_errors": ["Too few measurements were found to check this sort of step. Against the barrier to H₂'s desorption from Cu(111), derived from experiments, r²SCAN+rVV10 was 0.10 eV too high (11% of its size). On the same structures the error was 0.01 eV (1%) in rev-vdW-DF2, 0.01 eV (1%) in RPBE.", "In 97 random steps of this kind, searched with one potential, a second search with twice the tries found a path more than 0.1 eV lower, or one with no barrier, in 16, where barriers averaged 0.9 eV. Three slower ones hadn't ended, and neither search can find a mechanism that wasn't among its routes.", "On our structures, mostly of non-metals, VASP's single points repeated 133 of r²SCAN+rVV10's barriers to 0.008 eV on average (1% of their mean size), and 159 reaction energies to 0.012 eV (1%). A finer k-mesh moved such values by under 0.01 eV on average (under 1%), and by 0.17 eV at most.", "Energies are electronic ones, extrapolated to no smearing, with no zero-point, thermal or entropy terms and no spin–orbit coupling. They hold for this slab and coverage, and the slab's size wasn't varied for this case."], "reacting_bonds": {"site_and_mechanism": "from neighbouring sites", "bonds_to_form": ["H66–C65"], "bonds_free_to_break_or_stay": ["H66–Ru50", "H66–Ru51", "H66–Ru55", "C65–Ru55", "C65–Ru56", "C65–Ru60"]}, "outcome": "One saddle was found on the path.", "values": [{"quantity": "barrier", "definition": "The energy of the saddle less that of the surface before the step.", "eV": {"r²SCAN+rVV10": 1.18, "rev-vdW-DF2": 1.07, "RPBE": 0.87}, "agreement": "The slab's 2 methods with dispersion span 0.11 eV, or 9% of r²SCAN+rVV10's value.", "zero_point_term_to_add_eV": {"r²SCAN+rVV10": 0.01}}, {"quantity": "reverse barrier", "definition": "The energy of the saddle less that of the path's end.", "eV": {"r²SCAN+rVV10": 0.64, "rev-vdW-DF2": 0.63, "RPBE": 0.81}, "agreement": "The slab's 2 methods with dispersion span 0.01 eV, or 2% of r²SCAN+rVV10's value.", "zero_point_term_to_add_eV": {"r²SCAN+rVV10": -0.14}}, {"quantity": "reaction energy", "definition": "The energy of the products apart less that of the surface before the step. It's negative where the step releases energy. The surface after was relaxed from this path's end, and may not be in its lowest form.", "eV": {"r²SCAN+rVV10": 0.73, "rev-vdW-DF2": 0.54, "RPBE": -0.23}, "agreement": "The slab's 2 methods with dispersion agree on the sign, and span 0.19 eV, or 26% of r²SCAN+rVV10's value. RPBE, without dispersion, has the opposite sign to r²SCAN+rVV10.", "zero_point_term_to_add_eV": {"r²SCAN+rVV10": 0.13}}, {"quantity": "reaction energy before anything leaves", "definition": "The energy of the path's end less that of the surface before the step.", "eV": {"r²SCAN+rVV10": 0.54, "rev-vdW-DF2": 0.44, "RPBE": 0.06}, "agreement": "The slab's 2 methods with dispersion agree on the sign, and span 0.10 eV, or 19% of r²SCAN+rVV10's value. RPBE, without dispersion, has the same sign as r²SCAN+rVV10.", "zero_point_term_to_add_eV": {"r²SCAN+rVV10": 0.15}}, {"quantity": "desorption energy of what leaves", "definition": "The energy of the products apart less that of the path's end. It includes the surface's relaxation afterwards, and no barrier to it was searched for.", "eV": {"r²SCAN+rVV10": 0.19, "rev-vdW-DF2": 0.09, "RPBE": -0.29}, "agreement": "The slab's 2 methods with dispersion agree on the sign, and span 0.10 eV, or 53% of r²SCAN+rVV10's value. RPBE, without dispersion, has the opposite sign to r²SCAN+rVV10.", "zero_point_term_to_add_eV": {"r²SCAN+rVV10": -0.02}}], "rate_constants": {"about": "log₁₀ of rates in s⁻¹ over one saddle at one site, by harmonic transition-state theory. Each takes its method's energies, and r²SCAN+rVV10's quantum vibrations of the atoms that the zero-point terms cover, with those under 50 cm⁻¹ raised to that. The spread is that of the methods with dispersion. It isn't the whole error, since tunnelling, other paths, anharmonic motion and the other atoms' entropy are left out. None is given where a barrier is too low for the theory, or from a molecule that the method binds by under 3kT. They haven't been checked against measurements, and aren't rates of growth or etching.", "tables": [{"of": "From the surface before the step over the saddle.", "rates": [{"celsius": 100, "log10_per_second": {"r²SCAN+rVV10": -2.2, "rev-vdW-DF2": -0.8, "RPBE": 1.9}, "spread_in_decades": 1.4}, {"celsius": 200, "log10_per_second": {"r²SCAN+rVV10": 1.3, "rev-vdW-DF2": 2.5, "RPBE": 4.6}, "spread_in_decades": 1.2}, {"celsius": 300, "log10_per_second": {"r²SCAN+rVV10": 3.7, "rev-vdW-DF2": 4.6, "RPBE": 6.4}, "spread_in_decades": 0.9}, {"celsius": 400, "log10_per_second": {"r²SCAN+rVV10": 5.3, "rev-vdW-DF2": 6.1, "RPBE": 7.6}, "spread_in_decades": 0.8}]}, {"of": "Backwards from the path's end over the saddle. The molecule can desorb instead, so this doesn't rank gases by how readily they react.", "rates": [{"celsius": 100, "log10_per_second": {"r²SCAN+rVV10": 5.3, "rev-vdW-DF2": null, "RPBE": null}}, {"celsius": 200, "log10_per_second": {"r²SCAN+rVV10": 6.7, "rev-vdW-DF2": null, "RPBE": null}}, {"celsius": 300, "log10_per_second": {"r²SCAN+rVV10": 7.7, "rev-vdW-DF2": null, "RPBE": null}}]}]}, "notes": ["A separate search over sites and conformers found no product of this equation alone that lies more than 0.05 eV below this path's."], "states": {"about": "All of these are r²SCAN+rVV10's, unless a key names another method. An atom's number is its place in the cell, and a bonded neighbour is any atom within about 1.3 times the sum of the covalent radii, which at a saddle can be a mere contact. Energies count from the surface before the step, with any arriving gas far away. An imaginary wavenumber is from DFT's curvature along a direction that the optimiser's model gave, so its size is a lower limit. Stiff vibrations are the harmonic ones above 1300 cm⁻¹, of the atoms around the reacting bonds alone. Where a molecule has no bound empty level, its LUMO is a state of its box. A d band's centre is taken from 10 eV below the Fermi level to 5 eV above. The dipole is the whole cell's, and is positive where its positive end is on top.", "in_order": [{"state": "the surface before the step", "is": "a minimum", "energy_eV": 0.0, "lengths_Å": {"H66–C65": 2.91, "H66–Ru50": 1.85, "H66–Ru51": 1.89, "H66–Ru55": 1.91, "C65–Ru55": 2.3, "C65–Ru56": 2.31, "C65–Ru60": 2.26}, "stiff_vibrations_per_cm": [1303, 1356, 2746, 2789, 2935], "bonded_neighbours_Å": {"Ru50": "H66 1.85, 9 Ru at 2.58 to 2.77", "Ru51": "H66 1.89, 9 Ru at 2.58 to 2.76", "Ru55": "H66 1.91, C65 2.30, 9 Ru at 2.61 to 2.77", "Ru56": "C65 2.31, 9 Ru at 2.59 to 2.74", "Ru60": "C65 2.26, 9 Ru at 2.59 to 2.74", "C65": "H69 1.10, H68 1.12, H67 1.12, Ru60 2.26, Ru55 2.30, Ru56 2.31", "H66": "Ru50 1.85, Ru51 1.89, Ru55 1.91"}, "bader_charges_e": {"Ru50": 0.02, "Ru51": 0.03, "Ru55": 0.16, "Ru56": 0.07, "Ru60": 0.07, "C65": -0.43, "H66": -0.29}, "work_function_eV": 4.77, "d_band_centres_from_the_fermi_level_eV": {"Ru50": -1.73, "Ru51": -1.72, "Ru55": -1.82, "Ru56": -1.76, "Ru60": -1.78}, "dipole_e_Å": 0.23}, {"state": "the path's start", "is": "a minimum", "energy_eV": 0.01, "lengths_Å": {"H66–C65": 3.26, "H66–Ru50": 3.28, "H66–Ru51": 1.88, "H66–Ru55": 1.88, "C65–Ru55": 4.53, "C65–Ru56": 2.29, "C65–Ru60": 3.62}, "other_bonds_since_the_reactants": "Ru53–C65, Ru56–H66 and Ru57–C65 formed"}, {"state": "the saddle", "is": "a saddle", "energy_eV": 1.18, "lengths_Å": {"H66–C65": 1.55, "H66–Ru50": 3.77, "H66–Ru51": 2.26, "H66–Ru55": 2.25, "C65–Ru55": 3.61, "C65–Ru56": 2.27, "C65–Ru60": 3.6}, "angles_deg": {"Ru50–H66–C65": 158, "Ru51–H66–C65": 143, "Ru55–H66–C65": 142, "Ru55–C65–H66": 22, "Ru56–C65–H66": 48, "Ru60–C65–H66": 64}, "imaginary_wavenumber_per_cm": 1007, "stiff_vibrations_per_cm": [1430, 1437, 1733, 3005, 3097, 3127], "bonded_neighbours_Å": {"Ru50": "9 Ru at 2.57 to 2.70", "Ru51": "9 Ru at 2.55 to 2.75", "Ru55": "9 Ru at 2.55 to 2.75", "Ru56": "H66 1.68, C65 2.27, 9 Ru at 2.64 to 2.75", "Ru60": "9 Ru at 2.55 to 2.74", "C65": "H69 1.09, H67 1.09, H68 1.09, Ru56 2.27", "H66": "Ru56 1.68"}, "bader_charges_e": {"Ru50": -0.06, "Ru51": -0.03, "Ru55": -0.03, "Ru56": 0.09, "Ru60": -0.05, "C65": -0.21, "H66": -0.04}, "work_function_eV": 4.84, "dipole_e_Å": 0.19}, {"state": "the path's end", "is": "a minimum", "energy_eV": 0.54, "lengths_Å": {"H66–C65": 1.11, "H66–Ru50": 4.66, "H66–Ru51": 3.14, "H66–Ru55": 3.12, "C65–Ru55": 4.15, "C65–Ru56": 2.95, "C65–Ru60": 4.03}, "stiff_vibrations_per_cm": [1346, 1514, 1527, 2808, 3045, 3126, 3152], "bonded_neighbours_Å": {"Ru50": "9 Ru at 2.57 to 2.70", "Ru51": "9 Ru at 2.56 to 2.72", "Ru55": "9 Ru at 2.56 to 2.72", "Ru56": "9 Ru at 2.60 to 2.72", "Ru60": "9 Ru at 2.56 to 2.72", "C65": "H69 1.09, H67 1.09, H68 1.09, H66 1.11", "H66": "C65 1.11"}, "bader_charges_e": {"Ru50": -0.07, "Ru51": -0.06, "Ru55": -0.06, "Ru56": 0.0, "Ru60": -0.06, "C65": -0.03, "H66": -0.04}, "work_function_eV": 4.78, "dipole_e_Å": 0.22}, {"state": "the surface after the step", "is": "a minimum", "bonded_neighbours_Å": {"Ru50": "9 Ru at 2.57 to 2.70", "Ru51": "9 Ru at 2.57 to 2.70", "Ru55": "9 Ru at 2.57 to 2.70", "Ru56": "9 Ru at 2.57 to 2.70", "Ru60": "9 Ru at 2.57 to 2.70"}, "bader_charges_e": {"Ru50": -0.06, "Ru51": -0.06, "Ru55": -0.06, "Ru56": -0.06, "Ru60": -0.06}, "work_function_eV": 5.15, "dipole_e_Å": 0.02}, {"state": "the leaving gas", "is": "a molecule of CH₄", "lengths_Å": {"H66–C65": 1.09}, "bonded_neighbours_Å": {"C65": "H69 1.09, H66 1.09, H68 1.09, H67 1.09", "H66": "C65 1.09"}, "bader_charges_e": {"C65": 0.02, "H66": 0.0}, "homo_lumo_gap_eV": {"r²SCAN+rVV10": 9.74}}]}, "structures": {"about": "Positions in Å of the reacting groups and the atoms that hold them, with the vacuum along +z. The slab is periodic in its plane, so two bonded atoms may be printed a cell apart. The minima and saddles are r²SCAN+rVV10's.", "the path's start": "Ru50 0.00 3.10 12.30; Ru51 -1.38 5.43 12.33; Ru53 -1.34 10.11 12.32; Ru55 1.37 5.43 12.33; Ru56 0.00 7.83 12.36; Ru57 1.33 10.11 12.32; Ru60 2.73 7.77 12.30; C65 0.00 9.39 14.03; H66 0.00 6.21 13.35; H67 0.00 8.45 14.60; H68 -0.89 9.97 14.40; H69 0.89 9.96 14.40", "the saddle": "Ru50 0.00 3.12 12.30; Ru51 -1.37 5.41 12.31; Ru53 -1.37 10.14 12.30; Ru55 1.36 5.41 12.31; Ru56 0.00 7.80 12.38; Ru57 1.36 10.14 12.30; Ru60 2.72 7.80 12.29; C65 0.00 7.80 14.65; H66 0.00 6.65 13.61; H67 -0.87 7.37 15.15; H68 -0.06 8.89 14.72; H69 0.92 7.45 15.12", "the path's end": "Ru50 0.00 3.12 12.30; Ru51 -1.36 5.43 12.30; Ru53 -1.36 10.14 12.30; Ru55 1.36 5.43 12.30; Ru56 0.00 7.79 12.34; Ru57 1.36 10.14 12.30; Ru60 2.71 7.79 12.30; C65 0.01 8.00 15.28; H66 0.02 7.26 14.45; H67 -0.87 7.79 15.88; H68 -0.03 9.02 14.91; H69 0.93 7.84 15.84"}, "run_times": ["search for the lowest product with the learned potential PET-MAD and D3(BJ), 2 runs (69 atoms): 64 to 297 s each on 16 vCPUs (AMD EPYC, Intel Xeon).", "first guesses at the step's saddles with the learned potential PET-MAD and D3(BJ), 2 runs (69 atoms): 166 to 199 s each on 16 vCPUs (AMD EPYC, Intel Xeon).", "relaxations with a learned potential, and not DFT, 2 runs (64 to 69 atoms): 4 to 29 s each on one shared H100.", "checks of the proposed structures with the learned potential PET-MAD and D3(BJ), 3 runs (69 atoms): 14 to 42 s each on 8 vCPUs (AMD EPYC, Intel Xeon).", "r²SCAN+rVV10 relaxation in our DFT code, with the learned potential PET-MAD choosing the steps, 9 runs (64 to 69 atoms): 63 to 142 s each on 16 vCPUs (AMD EPYC, Intel Xeon).", "r²SCAN+rVV10 single point in our DFT code, with a search for lower electronic states, 12 runs (64 to 69 atoms): 371 to 725 s each on 16 vCPUs (AMD EPYC).", "r²SCAN+rVV10 relaxation of a molecule in our DFT code, with the learned potential PET-MAD choosing the steps, 2 runs (5 atoms): 12 to 16 s each on 8 vCPUs (AMD EPYC).", "r²SCAN+rVV10 single point of a molecule in our DFT code, with a search for lower electronic states, 2 runs (5 atoms): 13 to 16 s each on 8 vCPUs (AMD EPYC).", "search for the step's paths with the learned potential PET-MAD and D3(BJ) (69 atoms): 1,231 s on 16 vCPUs (AMD EPYC).", "searches for saddles and their ends with a learned potential, and not DFT, 3 runs (69 atoms): 3 to 35 s each on one shared H100.", "turning groups about their bonds, with no energies: 2 s on 4 vCPUs (AMD EPYC).", "r²SCAN+rVV10 search for saddles and their ends in our DFT code, with the learned potential PET-MAD choosing the steps (69 atoms): 2,110 s on 16 vCPUs (AMD EPYC).", "rev-vdW-DF2 single point of a molecule in our DFT code, with a search for lower electronic states (5 atoms): 10 s on 8 vCPUs (AMD EPYC).", "RPBE single point of a molecule in our DFT code, with a search for lower electronic states (5 atoms): 6 s on 8 vCPUs (AMD EPYC).", "rev-vdW-DF2 single point in our DFT code, with a search for lower electronic states (69 atoms): 300 s on 16 vCPUs (AMD EPYC).", "RPBE single point in our DFT code, with a search for lower electronic states (69 atoms): 203 s on 16 vCPUs (AMD EPYC).", "rev-vdW-DF2 single points on 3 structures in our DFT code, with a search for lower electronic states (69 atoms): 741 s on 16 vCPUs (AMD EPYC).", "RPBE single points on 3 structures in our DFT code, with a search for lower electronic states (69 atoms): 725 s on 16 vCPUs (AMD EPYC).", "r²SCAN+rVV10 force constants by finite differences in our DFT code, 4 runs (64 to 69 atoms): 530 to 1,722 s each on 16 vCPUs (AMD EPYC).", "r²SCAN+rVV10 force constants by finite differences in our DFT code (5 atoms): 51 s on 8 vCPUs (AMD EPYC)."]}